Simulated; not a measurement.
{"property": "capture of carriers at a defect's level", "host": "β-Ga₂O₃", "formula": "Ga2O3", "space_group": "C2/m", "defect": "C on a site of O next to Hf on a site of Ga", "symbol": "C_O–Hf_Ga", "level": "(+1/0)", "lies_on": "site 2 of Ga's 2 kinds (6 O at a mean 2.00 Å in the crystal) and site 2 of O's 3 kinds (4 Ga at a mean 2.01 Å in the crystal)", "method": "Every value is calculated by DFT, and not measured, in our plane-wave PAW DFT code. Each is under its method's name: the screened hybrid HSE06; DD-r²SCAN, which is r²SCAN with a share of 1/ε∞ = 0.265 of unscreened exact exchange; the middle-range hybrid HISS; or plain r²SCAN, whose gap is too narrow. The cell has 170 sites, on r²SCAN's lattice, with one mean-value k-point and smooth cutoffs centred on 510 eV (HSE06 and HISS) and 540 eV (DD-r²SCAN and r²SCAN). Each charge's start came from a search of many sites, shapes and spins in r²SCAN and HSE06, on an earlier build. HSE06 relaxed those starts. To find two states that a downhill path joins, one charge's structure is then given the other charge and relaxed. Each method relaxed both states at those spins, and followed each along the line through the minima, with closed shells kept unpolarised. Lower electronic states were searched for at both minima's structures, and not at the other points. The points take a looser SCF tolerance than the default, which moved a test's energy by under 0.2 meV. Where the carrier leaves its orbital on the defect, the difference of the two curves is extended as a straight line. Levels have Kumagai and Oba's correction (Phys. Rev. B 89, 195205), and count from that method's own band edges. The ions beyond the cell are added, as a second vibration that a point charge displaces, to the relaxation energies, Huang–Rhys factors, light, barriers and cross-sections. Cross-sections follow Alkauskas, Yan and Van de Walle (Phys. Rev. B 90, 075202), on each method's anharmonic curves. All take HSE06's electron–phonon coupling with the bands within 26 meV of the edge, uncorrected for the cell's charge, and a point charge's Sommerfeld factor at HSE06's harmonic mean mass. That analysis is by our own code. There is no spin–orbit coupling, dispersion term, vibrational entropy or narrowing of the gap by vibrations.", "lab_check": {"result": "This kind missed most of the marks that were set before it was compared with measurements. Only its levels passed. The figures are HSE06's, mostly for Si, Ge and GaN, and no gate oxide or silicon nitride was checked.", "levels": "Passed in HSE06 and DD-r²SCAN, and missed in the other two. 55 of 57 were found, and missed by 0.13 eV on average (10% of the gap), and by up to 0.67. DD-r²SCAN's missed by 0.13, HISS's by 0.18 and r²SCAN's by 0.28. Differences within a host missed by 0.14 eV, which is 90% of their mean size, though those over 0.2 eV had the right sign in 93% of pairs. The only three in oxides (Ga₂O₃ and ZnO) were all about 0.4 eV too shallow (34 to 71% of their depth). HSE06's gaps of GaN and AlN are 8% too narrow, and the other hybrids' 5 to 16% too wide. Oxides' gaps may be further off.", "relaxation_energies": "Missed. 20 were too large by 0.17 eV on average (53% of the measured mean), as an offset and not a factor, and the other hybrids' were larger still. In GaN about 0.07 eV of that comes from how the measured ones are defined. Changes within a host were good to 28%, and those over 0.1 eV had the right sign in 96% of pairs. Ten phonon energies were 37% too low, largely as they leave out the ions beyond the cell.", "light": "Missed. All 16 energies were too low, by 0.45 eV on average (17%; DD-r²SCAN's missed by 12% and HISS's by 11%) and by up to 1.3 in ZnO, though changes over 0.2 eV within a host all had the right sign. Ten widths in GaN were within 11% on average, but their order was unreliable.", "cross_sections": "Missed badly. 30 of 44 got a value. The 16 that release under three times their relaxation energy were off by a median factor of 10, and by up to 10⁵. The other 14 were off by a median factor of about 6,000, and by up to 10¹⁰ or more, nearly all too low, as were all 7 at attractive centres.", "barriers": "Missed. The cross-sections' own had a value for only 11, which missed by 0.02 eV on average, or as much as their size. Of the 16 classical barriers on the curves, 8 were under 0.1 eV, and the rest were 0.12 to 2.3 eV. So a high barrier or a small cross-section here doesn't show that the real capture is slow."}, "known_error": "A random sample, of 69 levels of 25 defects, was repeated in HSE06 in a cell about twice as large, at one k-point. In gaps over 2 eV the levels moved by 0.3% of the gap on average, the relaxation energies by 1.5% of their mean and the barriers by 5% of theirs. In narrower gaps those were 1.3%, 7% and 27%, the last mostly in a few cases. Cross-sections typically moved under twofold, but at worst by over 10⁵ (in Ge). By the later, fuller set of those repeats, about one in nine distances between the minima, and one in seven Huang–Rhys factors, moved by 10% or more. Searching 26 crossings in all coordinates changed their barriers by about 20% of their mean, and lowered 5 by over 0.1 eV. In a small cell, VASP's HSE06 repeated 172 sums of the two relaxation energies to 0.3% of their mean in the wider gaps, and to 0.5% in the narrower. In one more it ended in another electronic state, and was 55% higher. A barrier that rests on an extended curve is rough. Searching 61 defects again, with three times the random moves, found a lower state at 7 of their 183 stable charges (4%).", "definitions": "Q is the mass-weighted distance along the straight line from the higher charge's minimum (x = 0) to the lower's (x = 1). A charge's relaxation energy is its energy at the other's structure above its own minimum. Its phonon energy is from the cell's curvature along Q about that minimum, and its Huang–Rhys factor counts the phonons in its relaxation. A barrier on the curves is the least classical energy at which the two states meet, with the carrier at its band's edge. Tunnelling or a crossing off the line can make a real activation energy far lower, and a repulsive centre's field adds to it. Marcus's is (released − λ)²/4λ, for the mean relaxation energy λ, where the two are within twofold. A capture is inverted if it releases more than the final charge's relaxation energy. Light's energies are vertical ones, between the level and that band's edge. They're given where they lie in the gap and both charges keep the carrier on the defect, and don't show that it glows. A width is at half height, for a Gaussian. It takes one vibration along the line for all those in the cell, and so is narrower than they would give wherever soft and stiff ones both take part. A cross-section is for direct capture by many phonons alone, into one final structure, and is the coefficient over √(3kT/m), with the density-of-states mass. It leaves out capture through excited or hydrogen-like states, other vibrations, Auger capture and light, so a real one can be far larger. The carrier is taken to be in its band, though many oxides trap holes by themselves. A host's atom between the sites, with an empty site beside it, has sometimes just swung aside by about 1 Å, with its bonds whole. A small v is a vacancy.", "notes_with_values_in_HSE06_unless_they_name_another_method": ["In this host HSE06 traps a hole with no defect, about 0.24 eV from its band's edge. So a defect binds one only by as much as its level is deeper than that.", "Some of these results are doubtful; see the notes after them."], "band_gap_eV": {"HSE06": 4.21, "DD-r²SCAN": 5.54, "HISS": 5.39, "r²SCAN": 3.02}, "level_above_valence_band_eV": {"HSE06": 1.47, "DD-r²SCAN": 1.96, "HISS": 1.92, "r²SCAN": 0.6}, "distance_between_the_minima_u½Å": {"HSE06": 5.41, "DD-r²SCAN": 4.33, "HISS": 5.81, "r²SCAN": 3.42}, "longest_move_of_an_atom_Å": {"HSE06": 0.48, "DD-r²SCAN": 0.32, "HISS": 0.51, "r²SCAN": 0.24}, "part_of_each_relaxation_energy_from_ions_beyond_the_cell_eV": 0.3, "states": [{"charge": 1, "net_spin_μB": 0, "structure_in_HSE06": "One Hf lies on a 6-fold site of Ga, with 5 O at 1.96 to 2.13 Å. One C lies 0.64 Å from a 4-fold site of O, with 1 O at 1.90 Å and 3 Ga at 1.93 to 2.05 Å. Those two atoms are 2.72 Å apart.", "relaxation_energy_eV": {"HSE06": 1.09, "DD-r²SCAN": 1.13, "HISS": 1.19, "r²SCAN": 0.82}, "phonon_energy_meV": {"HSE06": 21, "DD-r²SCAN": 22, "HISS": 21, "r²SCAN": 21}, "Huang_Rhys_factor": {"HSE06": 42.0, "DD-r²SCAN": 43.0, "HISS": 45.0, "r²SCAN": 28.0}}, {"charge": 0, "net_spin_μB": 1, "structure_in_HSE06": "One Hf lies on a 6-fold site of Ga, with 5 O at 2.00 to 2.20 Å and 1 C at 2.22 Å. One C lies on a 4-fold site of O, with 3 Ga at 1.91 to 2.03 Å and 1 Hf at 2.22 Å. Those two atoms are 2.22 Å apart.", "relaxation_energy_eV": {"HSE06": 2.98, "DD-r²SCAN": 1.96, "HISS": 3.46, "r²SCAN": 1.29}, "phonon_energy_meV": {"HSE06": 30, "DD-r²SCAN": 29, "HISS": 31, "r²SCAN": 27}, "Huang_Rhys_factor": {"HSE06": 93.0, "DD-r²SCAN": 62.0, "HISS": 110.0, "r²SCAN": 40.0}}], "electron_capture": {"reaction": "C_O–Hf_Ga(+1) + e⁻ → C_O–Hf_Ga(0)", "centre": "attractive", "energy_released_eV": {"HSE06": 2.74, "DD-r²SCAN": 3.58, "HISS": 3.47, "r²SCAN": 2.42}, "barrier_rests_on_an_extended_curve_in": "DD-r²SCAN", "barrier_on_the_curves_eV": {"HSE06": 0.0, "HISS": 0.0}, "Marcus's_barrier_eV": {"DD-r²SCAN": 0.67, "r²SCAN": 0.44}, "emitted_light_eV": {"DD-r²SCAN": 1.63, "r²SCAN": 1.13}, "its_width_at_0_K_eV": {"DD-r²SCAN": 0.67, "r²SCAN": 0.56}, "absorbed_light_that_frees_the_carrier_eV": {"HSE06": 3.83, "DD-r²SCAN": 4.72, "HISS": 4.65}, "doubts_on_the_cross_section": "An attractive centre often captures much faster through its hydrogen-like states.", "direct_multiphonon_cross_section_at_300_K_cm²": {"HSE06": 4.8e-15, "DD-r²SCAN": 5.8e-18, "HISS": 6.1e-15}, "its_range_among_the_hybrids_in_decades": 3.0, "in_HSE06": {"coupling_eV_per_u½Å": 0.0066, "coupling_taken_at": "C_O–Hf_Ga(0)", "Sommerfeld_factor_at_300_K": 7.7, "coefficient_at_300_K_cm³_per_s": 1.1e-07, "cross_section_cm²": {"150 K": 1.2e-14, "450 K": 2.8e-15}, "its_activation_energy_near_300_K_eV": -0.03}}, "hole_capture": {"reaction": "C_O–Hf_Ga(0) + h⁺ → C_O–Hf_Ga(+1)", "centre": "neutral", "energy_released_eV": {"HSE06": 1.47, "DD-r²SCAN": 1.96, "HISS": 1.92, "r²SCAN": 0.6}, "barrier_on_the_curves_eV": {"HSE06": 0.08, "r²SCAN": 0.02}, "Marcus's_barrier_eV": {"DD-r²SCAN": 0.03, "r²SCAN": 0.05}, "emitted_light_eV": {"HSE06": 0.38, "DD-r²SCAN": 0.82, "HISS": 0.74}, "its_width_at_0_K_eV": {"DD-r²SCAN": 0.44, "HISS": 0.41}, "absorbed_light_that_frees_the_carrier_eV": {"DD-r²SCAN": 3.92, "HISS": 5.38, "r²SCAN": 1.89}, "doubts_on_the_cross_section": "With the coupling at C_O–Hf_Ga(0) instead, HSE06 gives 1.9e-17 cm².", "direct_multiphonon_cross_section_at_300_K_cm²": {"HSE06": 6.2e-15, "DD-r²SCAN": 5.1e-17, "HISS": 1.6e-16}, "its_range_among_the_hybrids_in_decades": 2.1, "in_HSE06": {"coupling_eV_per_u½Å": 0.015, "coupling_taken_at": "C_O–Hf_Ga(+1)", "Sommerfeld_factor_at_300_K": 1.0, "coefficient_at_300_K_cm³_per_s": 3.7e-08, "cross_section_cm²": {"150 K": 7.1e-15, "450 K": 6.3e-15}, "its_activation_energy_near_300_K_eV": 0.0}}, "agreement_between_methods": {"the_level_lies": {"in the gap's lower half": "HSE06, DD-r²SCAN, HISS and r²SCAN"}, "the_lower_barrier_on_the_curves_is": {"the electron's": "HSE06, DD-r²SCAN and HISS", "the hole's": "r²SCAN"}, "the_electron's_capture_is": {"not inverted": "HSE06", "inverted": "DD-r²SCAN, HISS and r²SCAN"}, "the_hole's_capture_is": {"inverted": "HSE06, DD-r²SCAN and HISS", "not inverted": "r²SCAN"}, "range_of_λ_among_the_hybrids_as_percent_of_its_mean": 39}, "atoms_in_HSE06": {"orbital_that_takes_the_carrier": "By Löwdin's projections at x = 0.4 and one k-point, which can make like atoms differ, it has 58% on C1 (mostly p), 14% on O1 (mostly p) and 8% on Hf1 (mostly d), and 1% on the half of the atoms that is furthest from the defect.", "columns": "atom | place at x = 0, in Å from the defect's middle | move to x = 1, in Å | moments at x = 0 and 1, in μB | Bader charges likewise", "nearest_atoms": ["Hf1 | 0.00 -1.00 0.92 | 0.00 0.09 0.01 | 0.00 0.14 | 2.73 2.69", "C1 | 0.00 1.00 -0.92 | 0.17 -0.32 0.32 | 0.00 0.57 | -1.06 -1.44", "O1 | -1.06 1.97 -2.16 | -0.33 0.15 -0.26 | 0.00 0.04 | -1.16 -1.33", "Ga1 | 1.59 0.60 -1.94 | 0.01 -0.04 0.08 | 0.00 0.04 | 1.80 1.79", "O2 | -0.28 -2.55 2.09 | 0.01 -0.02 0.01 | 0.00 0.03 | -1.32 -1.35", "Ga2 | -1.83 0.34 -1.18 | 0.17 0.20 -0.16 | 0.00 0.04 | 1.90 1.89", "O3 | -0.30 0.61 2.05 | -0.06 -0.02 0.15 | 0.00 0.00 | -1.35 -1.36", "O4 | 2.02 -0.95 1.18 | 0.02 -0.01 0.06 | 0.00 0.01 | -1.36 -1.36", "Ga3 | 0.03 2.18 0.76 | 0.04 -0.08 0.09 | 0.00 0.04 | 1.92 1.92", "O5 | -1.98 -1.06 0.24 | 0.02 -0.07 0.01 | 0.00 0.00 | -1.39 -1.38", "O6 | 0.20 -2.50 -0.58 | 0.02 -0.02 0.04 | 0.00 0.01 | -1.38 -1.38", "Ga4 | -1.69 3.63 -1.09 | 0.00 -0.04 -0.10 | 0.00 0.00 | 2.05 2.06", "Ga5 | -1.74 -2.62 -1.27 | 0.02 0.08 0.05 | 0.00 0.00 | 2.05 2.06", "Ga6 | -1.63 2.01 -4.05 | -0.17 0.06 -0.15 | 0.00 0.00 | 1.97 1.98"]}, "curves_in_HSE06": {"columns": "x | Q in u½Å | the cell's energy in eV above its own minimum, of C_O–Hf_Ga(+1) | of C_O–Hf_Ga(0). Brackets mark a point that the curve leaves out, as one charge's electrons are changing their state there or before it, and a dash one that wasn't obtained.", "points": ["-0.74 | -4.00 | 2.713 | –", "-0.62 | -3.37 | 1.496 | –", "-0.47 | -2.56 | 0.647 | –", "-0.36 | -1.97 | 0.315 | (3.483)", "0.00 | 0.00 | 0.000 | 2.686", "0.20 | 1.08 | 0.047 | 1.761", "0.40 | 2.16 | 0.158 | 1.008", "0.60 | 3.25 | 0.313 | 0.460", "0.80 | 4.33 | 0.515 | 0.119", "1.00 | 5.41 | 0.789 | 0.000", "1.22 | 6.60 | 1.236 | 0.159", "1.42 | 7.69 | 1.886 | 0.623", "1.62 | 8.75 | 2.825 | 1.423", "1.81 | 9.81 | (4.130) | 2.623"]}, "host_crystal": {"primitive_cell_Å": ["0.0000 3.0398 0.0000", "-1.3888 0.0000 5.6410", "6.1283 -1.5199 0.0022"], "supercell_matrix": [[-2, -2, -1], [-4, 1, 0], [1, -1, -2]], "nearest_image_Å": 12.6, "means_over_directions_in_r²SCAN": {"optical_permittivity": 3.78, "static_permittivity": 11.0, "mean_longitudinal_optical_phonon_meV": 80}, "masses_of_one_band_and_valley_in_HSE06": {"electron": {"density_of_states": 0.27, "harmonic_mean": 0.27}, "hole": {"density_of_states": 3.7, "harmonic_mean": 3.6}}}, "notes_on_the_results": {"notes_with_values_in_HSE06_unless_they_name_another_method": ["This C_O–Hf_Ga(+1) lies 1.96 eV above the lowest that was found at that charge, which lies on site 2 of Ga's 2 kinds (6 O at a mean 2.00 Å in the crystal) and site 3 of O's 3 kinds (3 Ga at a mean 1.87 Å in the crystal). The level between the two charges' lowest states, which needs a change of site, is at 3.43 eV from the valence band's edge.", "At its own structure C_O–Hf_Ga(+1) has a lower electronic state than the one whose values are given: by 0.11 eV in DD-r²SCAN (net spin 0 μB) and 0.20 eV in r²SCAN (net spin 0 μB).", "At the other charge's structure C_O–Hf_Ga(+1) has a lower electronic state than the one whose values are given: by 0.35 eV in HSE06 (net spin 0 μB), 0.71 eV in DD-r²SCAN (net spin 2 μB), 0.63 eV in HISS (net spin 2 μB) and 0.49 eV in r²SCAN (net spin 2 μB).", "C_O–Hf_Ga(0) is never the lowest charge (a negative U), by at least 0.21 eV: +1 and -1 are equal at 3.22 eV from the valence band's edge, though their lowest states and its own aren't all on one kind of site.", "In the search for starts this pair at +1 and 0 lay above its separated parts at every Fermi level, so there it isn't bound, and would last only while they can't move.", "In r²SCAN an atom ended over 0.25 Å from its start, so the values are for another structure than HSE06's."]}, "run_times": ["HSE06 relaxation and search for lower electronic states in our DFT code, 4 runs (170 atoms): 22 to 36 s each on one H100.", "HSE06 in our DFT code: both charges' relaxations, the points of both curves, and the searches for lower electronic states (170 atoms): 236 s on one H100.", "HSE06 relaxation of the perfect supercell, and band edges in the primitive cell, in our DFT code (170 atoms): 19 s on one H200.", "HSE06 electron–phonon couplings with the band edges in our DFT code (170 atoms): 190 s on one H100.", "DD-r²SCAN in our DFT code: both charges' relaxations, the points of both curves, and the searches for lower electronic states (170 atoms): 469 s on one H100.", "DD-r²SCAN relaxation of the perfect supercell, and band edges in the primitive cell, in our DFT code (170 atoms): 17 s on one H200.", "HISS in our DFT code: both charges' relaxations, the points of both curves, and the searches for lower electronic states (170 atoms): 312 s on one H100.", "HISS relaxation of the perfect supercell, and band edges in the primitive cell, in our DFT code (170 atoms): 51 s on one H200.", "r²SCAN in our DFT code: both charges' relaxations, the points of both curves, and the searches for lower electronic states (170 atoms): 1,529 s on 32 vCPUs (Intel Xeon 6975P-C).", "r²SCAN relaxation of the perfect supercell, and band edges in the primitive cell, in our DFT code (170 atoms): 20 s on 32 vCPUs (AMD EPYC)."]}